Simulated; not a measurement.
{"formula": "C14H10CoN8O2", "space_group": "C2/m", "property": "orbital make-up of the electronic states", "method": {"name": "r²SCAN+rVV10, with Löwdin's projections of the states", "program": "our DFT code", "known_error": "In our tests on 61 crystals, our DFT code and VASP agreed within 0.05 eV on a centre and 1 point on a share nine times in ten, but another choice of orbitals often changes a share by 10 to 60% of itself, and typically moves a centre by 0.1 eV, or by 0.3 for an early metal's d and 0.7 for a metal's p."}, "notes": ["Our DFT code projects the states on free atoms' orbitals, made orthogonal by Löwdin's method, and our own script averages over energy, so counts and shares are approximate.", "A shell's centre is the mean energy of the middle 80% of its filled states, over all its element's atoms, and its marks are the means around their 10% and 90% points. Its count includes its share of the bonds, so a formally empty shell has one too.", "What a shell has below the lowest energy that is counted, as in the 2s bands of N, O and F, is left out, so its count can be short.", "Energies are from the valence-band top, and states are counted down to −12 eV. A shell may have gaps between its marks, so its centre is a mean and needn't be a level. Weight in a distant band can pull a mark far out, and the centre too.", "The shares of the highest filled and the lowest empty state are means over any states that are degenerate with them. Those within 0.3 eV can differ, since a flatter band nearby can outweigh that state.", "The rest of the states lies in shells that aren't named, such as most elements' outer s, or in no orbital, as between the atoms. Most metals' empty p shells aren't projected on, so their neighbours' counts and shares take in part of that weight.", "The remaining notes are on the crystal's structure and ground state.", "Without a U, the gap in r²SCAN+rVV10 of a compound with moments on an open d shell can be several times too narrow.", "r²SCAN+rVV10 can choose the wrong magnetic order, or give one to a crystal that really has none."], "structure": {"cell": {"a": 17.162, "b": 7.239, "c": 6.576, "beta": 108.84}, "sites": [["Co", "2a", 0, 0, 0], ["C", "4i", 0.1392, 0, 0.5126], ["C", "4i", 0.1899, 0, 0.7241], ["C", "4i", 0.2552, 0, 0.3954], ["C", "4i", 0.2749, 0, 0.7725], ["C", "4i", 0.3073, 0, 0.6041], ["C", "8j", 0.0428, 0.3457, 0.7637], ["O", "4i", 0.1266, 0, 0.1482], ["N", "4i", 0.1722, 0, 0.3513], ["N", "4i", 0.4274, 0, 0.2792], ["N", "8j", 0.0195, 0.2012, 0.7977], ["H", "4i", 0.0729, 0, 0.4629], ["H", "4i", 0.1615, 0, 0.8494], ["H", "4i", 0.2755, 0, 0.2563], ["H", "4i", 0.3152, 0, 0.9375], ["H", "4i", 0.373, 0, 0.631]], "relaxed_in": "r²SCAN+rVV10", "starting_structure": "a measured one from the Crystallography Open Database"}, "values": {"filled_shells": {"Co 3d": {"electrons_per_atom": 7.2, "centre_eV": -1.9, "lower_mark_eV": -5.5, "upper_mark_eV": -0.1}, "C 2p": {"electrons_per_atom": 2.4, "centre_eV": -5.62, "lower_mark_eV": -8.8, "upper_mark_eV": -2.4}, "O 2p": {"electrons_per_atom": 4.5, "centre_eV": -3.83, "lower_mark_eV": -8.7, "upper_mark_eV": -1.2}, "N 2p": {"electrons_per_atom": 3.1, "centre_eV": -4.89, "lower_mark_eV": -7.8, "upper_mark_eV": -1.7}, "H 1s": {"electrons_per_atom": 0.6, "centre_eV": -6.83, "lower_mark_eV": -9.4, "upper_mark_eV": -4.8}}, "shares_within_0.3_eV_of_the_valence_band_top_percent": {"Co 3d": 85, "N 2p": 7, "C 2p": 5, "O 2p": 2, "the rest": 1}, "shares_within_0.3_eV_of_the_conduction_band_bottom_percent": {"Co 3d": 76, "C 2p": 17, "N 2p": 5, "O 2p": 1, "the rest": 1}, "shares_of_the_highest_filled_state_percent": {"Co 3d": 79, "N 2p": 13, "C 2p": 4, "O 2p": 3, "the rest": 1}, "shares_of_the_lowest_empty_state_percent": {"Co 3d": 75, "C 2p": 19, "N 2p": 5, "the rest": 1}}, "ground_state": {"method": "r²SCAN+rVV10", "program": "our DFT code", "energy_above_hull_meV_per_atom": 367, "magnetic_order": "antiferromagnetic"}, "run_times": {"this_property": ["Our DFT code, r²SCAN+rVV10 single point with density of states (70 atoms, 3×3×3 k-mesh, 294-point k-mesh for the density of states, spin-polarised): 4.5 min on 16 vCPUs (AMD EPYC)."]}}